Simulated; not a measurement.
{"formula": "Hf2Ti3N4", "space_group": "P-3m1", "property": "surface energy and work function", "of": {"face": "(1 0 -1 3)", "termination": "Ti, with HfN2 at 0.14 Å, Ti at 0.26 Å and HfN2 at 0.38 Å beneath it as cut"}, "method": {"name": "r²SCAN on a slab", "program": "dft", "known_error": "In our r²SCAN tests, work functions were 0.2 eV too low on average and up to 0.7 (37 faces of 16 crystals), and five elements' mean surface energies within 21% of measurement; compounds' are untested."}, "notes": ["The surface stress is rough: in our test on one face of a metal, it went from 0.8 to 1.9 N/m with the mesh and the thickness.", "The cut breaks 17.5 Hf–Ti (3.07 to 3.11 Å), 15.3 Ti–Ti (2.95 to 3.10 Å), 8.7 Hf–Hf (3.10 Å), 8.7 Hf–N (2.22 to 2.23 Å) and 8.7 Ti–N (2.14 to 2.16 Å) bonds per nm², for the two new faces together.", "The slab is bare and stoichiometric. A learned potential (PET-OMat) chose its cut and starting positions, from which r²SCAN relaxed it. A reconstruction may have been missed, and no other thickness was tried.", "The values leave out spin–orbit coupling."], "structure": {"cell": {"a": 3.096, "c": 12.427}, "sites": [["Hf", "2d", "1/3", "2/3", 0.2047], ["Ti", "1a", 0, 0, 0], ["Ti", "2d", "1/3", "2/3", 0.5946], ["N", "2c", 0, 0, 0.3108], ["N", "2d", "1/3", "2/3", 0.9022]], "relaxed_in": "r²SCAN", "starting_structure": "a calculated one from the Alexandria database", "slab": {"atoms": 45, "thickness_A": 11.3, "surface_cell": {"a": 3.1, "b": 14.88, "gamma": 84.0}}}, "values": {"surface_energy_J_per_m2": 1.67, "work_function_eV": 2.89, "tensile_surface_stress_averaged_over_directions_N_per_m": 3.2, "outer_atoms_move_out_from_slab_middle_A": {"Ti": -0.18}}, "ground_state": {"method": "r²SCAN", "program": "dft", "energy_above_hull_meV_per_atom": 65, "magnetic_order": "none"}, "run_times": {"this_property": ["The learned potential PET-OMat, first guess at the structure, which DFT may not use (9 atoms): 12 s on 4 vCPUs (AMD EPYC).", "The learned potential PET-OMat, screening and relaxations of candidate slabs, 3 runs (at most 112 atoms): from 17 s (1 face) to 2.6 min (14 faces) on 16 vCPUs, summing to 4.0 min.", "r²SCAN relaxation in a fixed cell (45 atoms, 36 k-points, cell with vacuum, 6 steps): 62 s on 16 vCPUs (AMD EPYC).", "r²SCAN single point (45 atoms, 72 k-points, cell with vacuum): 51 s on 16 vCPUs (AMD EPYC).", "r²SCAN single point (9 atoms, 2,088 k-points): 4 s on one H100 GPU.", "r²SCAN relaxation in a fixed cell (9 atoms, 144 k-points, cell with vacuum, 4 steps): 10 s on 4 vCPUs (AMD EPYC).", "r²SCAN relaxation in a fixed cell (36 atoms, 36 k-points, cell with vacuum, 7 steps): 31 s on 16 vCPUs (AMD EPYC).", "r²SCAN single point (9 atoms, 324 k-points, cell with vacuum): 14 s on 4 vCPUs (AMD EPYC).", "r²SCAN single point, 3 runs: from 8 s (9 atoms, 1,944 k-points) to 50 s (36 atoms, 90 k-points, cell with vacuum) on 16 vCPUs (AMD EPYC), summing to 90 s.", "Together these used 2.2 vCPU-hours and 4 s of an H100.", "These runs were for 3 cuts of its faces together."]}}